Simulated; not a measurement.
{"formula": "BaSrAuN", "space_group": "Cmcm", "property": "effective masses", "method": {"name": "r²SCAN+rVV10 without spin–orbit coupling or phonons, as the bare bands' conductivity masses, averaged over each edge's carriers at 300 K", "program": "The DFT code and BoltzTraP2 26.3.1", "known_error": "In our tests against HSE06 with spin–orbit coupling, r²SCAN's mean masses were 8% off for the electrons of 12 semiconductors and 13% off for the holes of nine, which were mostly too light."}, "notes": ["A carrier's mass is the harmonic mean over directions.", "The distance to the next band is the least at one k-point, among the states within 0.1 eV of the edge.", "Spin–orbit coupling on its heavy atoms can change the masses markedly.", "Coordinates of k are in the reciprocal axes of the conventional cell.", "The remaining notes are on the crystal's structure and ground state.", "The ground state's two gaps alone don't show whether spin–orbit coupling has inverted the bands."], "caution": "Some of these results are doubtful; see the notes after them.", "structure": {"cell": {"a": 3.85, "b": 19.541, "c": 5.303}, "sites": [["Ba", "4c", 0, 0.1005, 0.25], ["Sr", "4c", 0, 0.2846, 0.25], ["Au", "4c", 0, 0.457, 0.25], ["N", "4c", 0, 0.6966, 0.25]], "relaxed_in": "r²SCAN+rVV10", "starting_structure": "a calculated one, made by putting other elements into a structure from the Materials Project or the Crystallography Open Database and relaxing it with the learned potential PET-OMat"}, "values": {"electron_mass_mₑ": 0.43, "electron_masses_by_direction_mₑ": {"along a": 0.29, "along b": 0.43, "along c": 0.79}, "electron_density_of_states_mass_mₑ": 0.63, "effective_density_of_conduction_states_at_300_K_per_cm3": 1.3e+19, "conduction_bottom_at": "near k = (0.52, 0, 0)", "distance_to_the_next_conduction_band_eV": 0.6, "hole_mass_mₑ": 0.56, "hole_masses_by_direction_mₑ": {"along a": 0.38, "along c": 0.49, "along b": 1.5}, "hole_density_of_states_mass_mₑ": 1.4, "effective_density_of_valence_states_at_300_K_per_cm3": 4.3e+19, "valence_top_at": "near k = (0.51, 0, 0.09)", "distance_to_the_next_valence_band_eV": 0.14}, "ground_state": {"method": "r²SCAN+rVV10", "program": "dft", "energy_above_hull_meV_per_atom": 0, "magnetic_order": "none"}, "notes_on_the_results": {"notes": ["HSE06 puts the valence top near k = (0.5, 0.01, 0), so the holes' masses may differ from these.", "Spin–orbit coupling may invert these bands, which would make these masses false.", "The remaining notes are on the crystal's structure and ground state.", "In r²SCAN+rVV10, a gap as narrow as this crystal's is often half the real one, or less."]}, "run_times": {"this_property": ["r²SCAN+rVV10 single point with band energies, 2 runs (8 atoms, 120 k-points): 14 s (bands at 2 k-points) and 18 s (bands at 68 k-points) on 4 vCPUs (AMD EPYC).", "r²SCAN+rVV10 single point with band energies, 5 runs (8 atoms, 120 k-points): from 12 s (bands at 237 k-points) to 15 s (bands at 320 k-points) on 16 vCPUs (AMD EPYC), summing to 69 s.", "BoltzTraP2, band interpolation and Boltzmann transport (8 atoms, 6 bands, 738 irreducible k-points): 30 s on 4 vCPUs (AMD EPYC).", "Together these used 23 vCPU-minutes."]}}